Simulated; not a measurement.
{"material": "amorphous SiO₂/largely crystalline HfO₂ with an oxide layer of 75% Ge and 25% Ti", "family": "dipole layers between amorphous silica and largely crystalline hafnia", "design": {"dopant": "Ge", "codopant": "Ti", "share": 25}, "added_cations_1e14_per_cm2": {"Ge": 5.44, "Ti": 1.81}, "method": "Learned potentials made this structure. NEP89 quenched the two films, and PET-MAD relaxed them, and then, with every mass set to 25 u, melted the middle of the stack at 5000 K, held it at 3200 K for 4.5 ps, cooled it to 1400 K in 9 ps and then to 100 K, and relaxed it. r²SCAN at 500 eV (PAW, Γ point, dipole correction) then relaxed it for up to 12 steps, towards 0.12 eV/Å. Atoms tagged 0 stayed where the potentials put them, and those tagged 2 moved as one body. The undoped stacks' and crystalline oxides' values were calculated beforehand in the DFT code, with the same PAW files. A threshold shift is the vacuum step of a blank, which is the same stack with a layer of HfO₂, less this stack's.", "check_against_measurements": "This method missed its check: for six elements, differences between mean shifts were 0.32 V off, where 0.25 was allowed and predicting no change gives 0.44. That supports a large change's direction, and not its size. The other quantities are unchecked. No measured shift was compared for Ge. Measured with Ti alone, in other stacks: about +0.25 V for 1 nm of its oxide (Maeng et al., Applied Physics Letters 96, 082905, 2010).", "limits": "There is no silicon channel, gate metal or fixed charge, and the layer was put at the interface by hand. The potentials have no explicit long-range electrostatics. PET-MAD's energies favour large dipoles more than r²SCAN's do, so it probably exaggerates differences between layers. The slab's free faces can set its gap. The melt's height is fixed by an assumed volume for each oxide, which the added thickness mostly repeats.", "note": "This is one small glass. Its step scatters from glass to glass by 0.6 to 1.2 V, depending on the layer, so only the mean of many is a prediction. A state's shares are as the DFT code divides it among the atoms, and another division would give other shares.", "zero_of_the_shifts": "The blank only adds HfO₂ to HfO₂, which should shift nothing, yet its vacuum step lies 0.26 ± 0.05 V from that of the stack with no layer, for an unknown cause. So the zero of these shifts is unsure by about that much, and those from the blank were mostly more negative than the measured ones. This layer's mean shift is negative from the blank and positive from the stack with no layer, so the calculation doesn't show which way it moves a threshold.", "threshold_shift_of_all_cells_V": {"mean": -0.03, "standard_error": 0.064, "cells": 124, "mean_from_the_stack_with_no_layer": 0.237}, "r2SCAN": {"vacuum_step_hafnia_less_silica_eV": -2.392, "slab_gap_eV": 3.07, "highest_filled_state_shares": {"O": 0.96, "Si": 0.04, "Hf": 0.0, "Ge": 0.0, "Ti": 0.0}, "lowest_empty_state_shares": {"O": 0.23, "Si": 0.0, "Hf": 0.07, "Ge": 0.01, "Ti": 0.7}, "threshold_shift_V": 0.752, "largest_force_left_eV_per_angstrom": 0.45, "dopants": {"Ge": {"effective_coordination_number": 4.25, "oxygen_bond_angstrom": 1.781, "share_of_its_oxygens_on_Si": 0.25, "share_of_its_oxygens_on_Hf": 0.45}, "Ti": {"effective_coordination_number": 4.34, "oxygen_bond_angstrom": 1.841, "share_of_its_oxygens_on_Si": 0.11, "share_of_its_oxygens_on_Hf": 0.67}}, "Si_O_Si_bridges": 44, "oxygens_on_one_Si": 8, "O_O_bonds": 0}, "HSE06_on_that_structure": {"vacuum_step_hafnia_less_silica_eV": -2.531, "slab_gap_eV": 4.452}, "structure_from_the_learned_potentials": {"cell_angstrom": [10.5, 10.5, 29.0], "elements": "O O Si O Si O Si O O O O Si O Si O O Si O O O O O O Si O O O O Si O O O Si Si Si O O Si O O Si O Si O O Si Si O O Si O Si Si O Si Si O O O O O O O O O O O Si O O Si Si O O Hf Hf O O O Hf Hf O O O O Hf Hf O Hf O Hf Hf O O O O O O O Hf Hf O O O O O O O O O Hf Hf O O O Hf Hf O O Hf O Hf O O O O Hf O Hf Hf O Hf Hf O O O O O Hf O Hf O O O Ge O Ti O O O Ti O Ge O Ge O Ge O Ge O O Ge O O O O O O", "tags": "000011001110110101010000001100001000010110110011101011110100011001001010111221221112122122212111212211112111122112121222212221112221122212121221111111111111111111111111", "positions_angstrom": [[2.664, 7.051, 7.492], [5.564, 3.476, 7.964], [6.219, 0.589, 6.994], [2.446, 10.055, 8.904], [6.01, 3.505, 11.293], [8.244, 0.676, 10.456], [6.163, 3.412, 6.463], [1.375, 8.033, 5.459], [10.065, 1.271, 12.276], [6.652, 6.718, 10.046], [10.371, 7.094, 12.387], [8.824, 4.387, 7.281], [4.622, 3.545, 10.423], [5.376, 5.77, 13.195], [7.292, 1.156, 8.106], [0.88, 5.482, 10.706], [5.41, 6.345, 5.97], [4.04, 7.053, 9.858], [6.736, 7.254, 5.66], [0.111, 10.311, 10.096], [0.376, 8.959, 7.711], [8.032, 5.595, 7.961], [9.531, 3.603, 8.521], [0.558, 3.048, 8.543], [3.46, 4.846, 8.542], [6.916, 9.828, 6.259], [6.129, 6.134, 14.628], [5.674, 0.951, 10.293], [0.179, 8.973, 6.112], [4.008, 6.889, 5.276], [3.392, 2.081, 8.564], [5.607, 4.732, 5.646], [0.526, 4.017, 11.24], [7.649, 8.38, 6.451], [3.836, 6.4, 8.419], [9.908, 4.815, 6.141], [5.872, 1.86, 5.997], [9.526, 0.171, 11.241], [5.21, 6.528, 7.568], [1.122, 7.984, 10.07], [9.934, 2.775, 12.862], [7.77, 8.082, 8.062], [5.356, 7.421, 10.739], [9.252, 6.891, 9.938], [9.162, 8.438, 5.814], [3.307, 0.58, 7.941], [7.913, 6.805, 9.042], [1.593, 1.275, 14.294], [9.43, 3.742, 11.604], [0.934, 4.253, 6.035], [0.97, 3.458, 12.724], [4.21, 3.451, 8.827], [7.1, 1.485, 9.706], [6.192, 4.907, 12.08], [1.011, 9.336, 9.172], [5.21, 10.372, 11.423], [0.987, 2.714, 5.414], [6.175, 2.523, 12.56], [1.383, 4.032, 7.564], [1.86, 5.415, 5.402], [4.829, 0.07, 7.69], [1.065, 3.02, 10.06], [7.122, 3.047, 10.176], [2.594, 0.757, 6.486], [7.766, 3.491, 6.482], [6.081, 10.396, 12.827], [0.278, 0.039, 5.606], [2.464, 6.873, 5.872], [5.066, 7.092, 12.296], [0.528, 1.597, 7.795], [0.132, 6.914, 10.782], [1.073, 1.298, 6.265], [10.422, 2.846, 16.371], [5.55, 1.803, 18.393], [8.969, 5.246, 19.617], [2.662, 8.69, 23.304], [1.192, 8.694, 21.91], [4.265, 1.569, 14.249], [9.163, 8.702, 21.703], [2.664, 1.689, 23.303], [8.854, 8.624, 19.605], [3.58, 7.143, 16.197], [4.887, 3.42, 16.268], [1.517, 10.442, 23.724], [6.994, 1.4, 15.233], [2.664, 5.187, 23.301], [0.08, 3.44, 22.188], [1.565, 10.388, 16.692], [7.917, 5.192, 23.288], [3.962, 6.939, 23.673], [5.326, 6.941, 22.198], [3.984, 1.744, 19.689], [3.96, 10.44, 23.679], [7.844, 3.591, 19.395], [10.397, 7.048, 20.029], [10.3, 10.273, 20.041], [9.163, 1.691, 21.706], [7.762, 10.333, 19.492], [1.195, 5.189, 21.905], [5.324, 10.441, 22.2], [3.919, 5.197, 19.504], [8.063, 1.599, 17.656], [4.46, 0.438, 16.681], [5.269, 5.214, 17.943], [3.909, 8.695, 21.718], [9.729, 8.389, 14.924], [10.316, 5.27, 18.1], [5.03, 6.949, 20.094], [5.074, 10.35, 20.039], [6.439, 8.692, 21.904], [5.328, 3.44, 22.197], [1.049, 3.546, 18.122], [5.06, 3.542, 20.118], [6.441, 1.689, 21.911], [10.339, 3.44, 19.954], [0.082, 6.941, 22.186], [3.894, 8.553, 19.64], [9.214, 6.944, 23.656], [6.771, 10.439, 23.722], [7.916, 8.692, 23.289], [9.167, 5.193, 21.703], [4.643, 5.54, 15.777], [1.516, 3.441, 23.724], [9.212, 10.444, 23.666], [3.913, 1.688, 21.717], [2.235, 8.584, 18.187], [6.304, 10.442, 17.989], [4.94, 8.874, 17.919], [7.918, 1.69, 23.294], [0.078, 10.444, 22.191], [3.961, 3.436, 23.673], [3.408, 9.102, 16.45], [9.05, 1.684, 19.443], [6.441, 5.192, 21.903], [6.772, 3.444, 23.719], [1.519, 6.938, 23.719], [2.642, 3.194, 19.359], [9.211, 3.442, 23.659], [1.228, 6.814, 18.479], [3.913, 5.187, 21.717], [6.434, 3.539, 17.864], [1.195, 1.692, 21.908], [6.773, 6.943, 23.717], [2.58, 0.193, 19.5], [9.22, 9.416, 16.254], [2.366, 2.409, 16.614], [2.612, 0.006, 13.368], [7.729, 3.817, 16.436], [0.337, 1.507, 18.412], [7.59, 9.362, 16.836], [1.096, 10.304, 18.589], [7.914, 6.914, 19.35], [6.006, 1.35, 13.794], [1.222, 9.409, 13.002], [0.908, 1.391, 15.87], [3.412, 9.446, 14.537], [8.538, 2.331, 15.843], [2.351, 5.217, 17.948], [3.974, 1.98, 15.936], [9.06, 2.808, 14.182], [3.66, 0.108, 11.842], [10.203, 8.615, 13.222], [4.06, 5.092, 13.907], [9.056, 9.421, 12.18], [10.054, 8.812, 17.819], [2.58, 6.807, 19.9], [9.664, 0.574, 15.748], [5.548, 9.001, 10.663]]}, "structure_after_r2SCAN": {"cell_angstrom": [10.5, 10.5, 29.0], "elements": "O O Si O Si O Si O O O O Si O Si O O Si O O O O O O Si O O O O Si O O O Si Si Si O O Si O O Si O Si O O Si Si O O Si O Si Si O Si Si O O O O O O O O O O O Si O O Si Si O O Hf Hf O O O Hf Hf O O O O Hf Hf O Hf O Hf Hf O O O O O O O Hf Hf O O O O O O O O O Hf Hf O O O Hf Hf O O Hf O Hf O O O O Hf O Hf Hf O Hf Hf O O O O O Hf O Hf O O O Ge O Ti O O O Ti O Ge O Ge O Ge O Ge O O Ge O O O O O O", "tags": "000011001110110101010000001100001000010110110011101011110100011001001010111221221112122122212111212211112111122112121222212221112221122212121221111111111111111111111111", "positions_angstrom": [[2.664, 7.051, 7.492], [5.564, 3.476, 7.964], [6.219, 0.589, 6.994], [2.446, 10.055, 8.904], [6.044, 3.521, 11.281], [8.271, 0.732, 10.49], [6.163, 3.412, 6.463], [1.375, 8.033, 5.459], [10.246, 1.262, 12.146], [6.698, 6.665, 10.059], [10.443, 6.978, 12.238], [8.824, 4.387, 7.281], [4.646, 3.532, 10.43], [5.296, 5.839, 13.181], [7.292, 1.156, 8.106], [0.974, 5.451, 10.523], [5.41, 6.345, 5.97], [4.067, 7.074, 9.846], [6.736, 7.254, 5.66], [0.101, 10.277, 10.019], [0.376, 8.959, 7.711], [8.032, 5.595, 7.961], [9.531, 3.603, 8.521], [0.558, 3.048, 8.543], [3.46, 4.846, 8.542], [6.916, 9.828, 6.259], [5.933, 6.265, 14.648], [5.735, 0.998, 10.242], [0.179, 8.973, 6.112], [4.008, 6.889, 5.276], [3.392, 2.081, 8.564], [5.607, 4.732, 5.646], [0.604, 4.029, 11.144], [7.649, 8.38, 6.451], [3.836, 6.4, 8.419], [9.908, 4.815, 6.141], [5.872, 1.86, 5.997], [9.582, 0.169, 11.183], [5.21, 6.528, 7.568], [1.193, 7.97, 10.017], [9.974, 2.765, 12.672], [7.77, 8.082, 8.062], [5.406, 7.428, 10.686], [9.306, 6.883, 9.852], [9.162, 8.438, 5.814], [3.307, 0.58, 7.941], [7.931, 6.8, 9.019], [1.836, 1.257, 13.937], [9.496, 3.726, 11.418], [0.934, 4.253, 6.035], [0.971, 3.535, 12.671], [4.21, 3.451, 8.827], [7.16, 1.546, 9.68], [6.115, 4.891, 12.152], [1.035, 9.32, 9.133], [5.34, 10.359, 11.31], [0.987, 2.714, 5.414], [6.397, 2.51, 12.504], [1.383, 4.032, 7.564], [1.86, 5.415, 5.402], [4.829, 0.07, 7.69], [1.143, 2.972, 10.029], [7.152, 3.113, 10.137], [2.594, 0.757, 6.486], [7.766, 3.491, 6.482], [6.2, 10.368, 12.717], [0.278, 0.039, 5.606], [2.464, 6.873, 5.872], [5.084, 7.147, 12.245], [0.528, 1.597, 7.795], [0.204, 6.862, 10.638], [1.073, 1.298, 6.265], [10.579, 2.824, 15.961], [6.275, 1.96, 18.082], [9.547, 5.365, 19.185], [3.146, 8.777, 22.866], [1.675, 8.78, 21.472], [4.518, 1.592, 14.19], [9.646, 8.788, 21.265], [3.148, 1.775, 22.865], [9.313, 8.63, 19.153], [3.138, 7.342, 16.156], [5.04, 3.601, 16.163], [2.0, 10.528, 23.286], [7.151, 1.222, 15.204], [3.147, 5.273, 22.863], [0.564, 3.526, 21.75], [1.905, 10.517, 16.397], [8.4, 5.279, 22.85], [4.445, 7.026, 23.235], [5.81, 7.028, 21.76], [4.508, 1.795, 19.166], [4.444, 10.526, 23.241], [8.383, 3.69, 18.92], [10.859, 7.132, 19.604], [10.708, 10.369, 19.641], [9.647, 1.778, 21.268], [8.196, 10.392, 19.203], [1.678, 5.276, 21.467], [5.808, 10.527, 21.762], [4.255, 5.219, 19.121], [8.606, 1.421, 17.289], [4.445, 0.826, 16.944], [5.561, 5.51, 17.597], [4.392, 8.781, 21.28], [9.975, 8.158, 14.728], [10.843, 5.398, 17.619], [5.505, 7.011, 19.702], [5.524, 10.428, 19.56], [6.922, 8.779, 21.466], [5.811, 3.527, 21.759], [1.455, 3.619, 17.678], [5.545, 3.647, 19.66], [6.924, 1.776, 21.473], [10.852, 3.587, 19.559], [0.565, 7.028, 21.748], [4.439, 8.586, 19.223], [9.697, 7.031, 23.218], [7.254, 10.526, 23.284], [8.399, 8.779, 22.851], [9.65, 5.28, 21.265], [4.372, 5.633, 15.714], [2.0, 3.528, 23.286], [9.695, 10.53, 23.228], [4.396, 1.774, 21.279], [2.669, 8.882, 18.11], [6.854, 10.559, 17.644], [5.349, 8.976, 17.413], [8.402, 1.776, 22.856], [0.562, 10.53, 21.753], [4.444, 3.523, 23.235], [3.678, 9.338, 16.236], [9.47, 1.764, 19.069], [6.924, 5.279, 21.465], [7.255, 3.531, 23.281], [2.002, 7.025, 23.281], [3.146, 3.287, 18.857], [9.695, 3.529, 23.221], [1.778, 6.966, 17.776], [4.396, 5.274, 21.279], [6.743, 3.834, 17.612], [1.678, 1.779, 21.47], [7.256, 7.03, 23.279], [2.912, 0.514, 19.342], [9.66, 9.312, 15.989], [2.487, 2.618, 16.123], [2.772, -0.106, 13.157], [7.961, 3.78, 16.138], [0.73, 1.651, 18.051], [8.108, 9.219, 16.762], [1.573, 10.478, 18.361], [8.361, 6.93, 18.942], [6.216, 1.304, 13.702], [1.443, 9.209, 12.911], [1.106, 1.404, 15.492], [3.828, 9.532, 14.35], [8.756, 2.287, 15.606], [2.835, 5.202, 17.366], [4.164, 2.157, 15.788], [8.975, 2.701, 13.9], [3.775, 0.088, 11.661], [10.373, 8.493, 13.05], [3.921, 5.184, 13.84], [9.19, 9.418, 12.158], [10.615, 8.717, 17.446], [3.037, 6.848, 19.303], [10.009, 0.422, 15.322], [5.688, 8.996, 10.553]]}, "run_times": ["melt and quench of 2 cells with the learned potential PET-MAD, 64 runs (168 atoms): 2,478 to 6,967 s each on 4 vCPUs (AMD EPYC, Intel Xeon).", "r²SCAN relaxation, 127 runs (168 atoms): 91 to 1,007 s each on 16 vCPUs (AMD EPYC, Intel Xeon).", "HSE06 single point, 4 runs (168 atoms): 656 to 1,028 s each on 16 vCPUs (AMD EPYC, Intel Xeon)."]}